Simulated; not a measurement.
{"formula": "Sc5Sn3", "space_group": "P6_3/mcm", "property": "phonon spectrum", "method": {"name": "harmonic phonons by finite displacements in r²SCAN", "program": "The DFT code for the forces and phonopy 4.13 for the interpolation, with our own scripts for the force constants and sums", "known_error": "In our tests on crystals that r²SCAN makes metals without moments, the entropy at 298 K was typically 2% from the measured one and at worst 13% too low (13 crystals), the highest optical frequency at Γ, without any longitudinal shift, typically 4% and at worst 14% (14), and the zone's boundary wasn't tested."}, "notes": ["The force constants are from frozen waves at 4 distinct wavevectors, on a superlattice that is at least 12 Å across.", "The electrons are smeared by 0.15 eV, which weakens any anomaly that comes from the Fermi surface.", "The sums over the modes are given whether or not the crystal survives to each temperature, and leave out anharmonicity, thermal expansion and the electrons' part.", "The k-points can move a metal's low modes far: in our tests a denser mesh raised one by half in one metal, and made a large imaginary one real in another.", "An instability that the Fermi surface causes between the calculated wavevectors could be missed, as could a weak one to a uniform strain.", "The Debye temperature is that of a Debye spectrum with the same mean frequency, and can lie far from the usual one, which rests on the sound waves.", "The dispersion's lines are in the reciprocal axes of the conventional cell, and run from Γ up to the wave that doubles the primitive cell. A point with * is interpolated, which is least sure for the lowest branches, and can make a real mode imaginary.", "The values leave out spin–orbit coupling."], "structure": {"cell": {"a": 8.424, "c": 6.094}, "sites": [["Sc", "4d", "1/3", "2/3", 0], ["Sc", "6g", 0.2372, 0, 0.25], ["Sn", "6g", 0.606, 0, 0.25]], "relaxed_in": "r²SCAN", "starting_structure": "a measured one from the Crystallography Open Database"}, "values": {"has_imaginary_modes": false, "highest_frequency_cm-1": 281, "optical_frequencies_at_gamma_cm-1": [60, 60, 90, 90, 98, 98, 114, 115, 118, 118, 119, 122, 125, 125, 128, 133, 133, 137, 153, 153, 153, 153, 163, 163, 166, 183, 188, 188, 195, 197, 197, 200, 200, 209, 209, 218, 218, 228, 239, 246, 246, 248, 248, 276, 281], "frequencies_at_zone_boundary_cm-1": {"M": [57, 65, 69, 76, 76, 83, 92, 92, 94, 100, 101, 103, 113, 119, 124, 127, 129, 132, 135, 137, 139, 148, 150, 158, 159, 160, 160, 162, 178, 182, 183, 186, 188, 194, 203, 205, 206, 207, 210, 212, 230, 238, 247, 247, 251, 252, 280, 281], "L": [76, 76, 80, 80, 83, 83, 95, 95, 99, 99, 104, 104, 118, 118, 121, 121, 136, 136, 136, 136, 140, 140, 142, 142, 157, 157, 159, 159, 180, 180, 198, 198, 200, 200, 202, 202, 206, 206, 229, 229, 238, 238, 244, 244, 250, 250, 256, 256], "A": [76, 76, 76, 76, 83, 83, 83, 83, 100, 100, 121, 121, 123, 123, 128, 128, 128, 128, 136, 136, 136, 136, 137, 137, 153, 153, 153, 153, 192, 192, 192, 192, 192, 192, 215, 215, 215, 215, 220, 220, 239, 239, 246, 246, 246, 246, 256, 256]}, "dispersion_cm-1": {"(ζ, 0, 0)": {"ζ = 0": [0, 0, 0, 60, 60, 90, 90, 98, 98, 114, 115, 118, 118, 119, 122, 125, 125, 127, 133, 133, 137, 153, 153, 153, 153, 163, 163, 166, 183, 188, 188, 195, 197, 197, 200, 200, 209, 209, 218, 218, 228, 239, 246, 246, 248, 248, 276, 281], "ζ = 1/4*": [35, 37, 62, 63, 71, 85, 90, 95, 99, 102, 106, 110, 117, 120, 122, 125, 127, 129, 129, 136, 146, 152, 152, 154, 157, 161, 162, 164, 180, 187, 189, 189, 189, 195, 201, 203, 206, 207, 215, 216, 229, 239, 246, 246, 249, 250, 278, 281], "ζ = 1/2": [57, 65, 69, 76, 76, 83, 92, 92, 94, 100, 101, 103, 113, 119, 124, 127, 129, 132, 135, 137, 139, 148, 150, 158, 159, 160, 160, 162, 178, 182, 183, 186, 188, 194, 203, 205, 206, 207, 210, 212, 230, 238, 247, 247, 251, 252, 280, 281]}, "(ζ, ζ, 0)": {"ζ = 0": [0, 0, 0, 60, 60, 90, 90, 98, 98, 114, 115, 118, 118, 119, 122, 125, 125, 127, 133, 133, 137, 153, 153, 153, 153, 163, 163, 166, 183, 188, 188, 195, 197, 197, 200, 200, 209, 209, 218, 218, 228, 239, 246, 246, 248, 248, 276, 281], "ζ = 1/3*": [67, 67, 67, 67, 77, 77, 90, 94, 94, 98, 98, 119, 121, 123, 123, 126, 128, 131, 131, 137, 137, 148, 148, 156, 156, 161, 162, 162, 174, 178, 184, 186, 186, 198, 198, 203, 207, 208, 212, 212, 228, 242, 245, 245, 252, 252, 281, 281], "ζ = 1/2": [57, 65, 69, 76, 76, 83, 92, 92, 94, 100, 101, 103, 113, 119, 124, 127, 129, 132, 135, 137, 139, 148, 150, 158, 159, 160, 160, 162, 178, 182, 183, 186, 188, 194, 203, 205, 206, 207, 210, 212, 230, 238, 247, 247, 251, 252, 280, 281]}, "(0, 0, ζ)": {"ζ = 0": [0, 0, 0, 60, 60, 90, 90, 98, 98, 114, 115, 118, 118, 119, 122, 125, 125, 127, 133, 133, 137, 153, 153, 153, 153, 163, 163, 166, 183, 188, 188, 195, 197, 197, 200, 200, 209, 209, 218, 218, 228, 239, 246, 246, 248, 248, 276, 281], "ζ = 1/4*": [43, 43, 63, 68, 68, 89, 89, 95, 95, 111, 117, 120, 120, 120, 123, 126, 129, 129, 130, 132, 132, 145, 145, 154, 154, 158, 159, 159, 189, 189, 193, 194, 196, 196, 197, 210, 211, 211, 218, 218, 234, 236, 246, 246, 247, 247, 266, 274], "ζ = 1/2": [76, 76, 76, 76, 83, 83, 83, 83, 100, 100, 121, 121, 123, 123, 128, 128, 128, 128, 136, 136, 136, 136, 137, 137, 153, 153, 153, 153, 192, 192, 192, 192, 192, 192, 215, 215, 215, 215, 220, 220, 239, 239, 246, 246, 246, 246, 256, 256]}}, "density_of_states": {"bin_width_cm-1": 20, "percent_of_modes": [0, 0, 1, 7, 12, 7, 16, 12, 4, 11, 12, 5, 10, 3, 1]}, "mean_frequency_cm-1": 160, "mean_frequency_by_element_cm-1": {"Sc": 182, "Sn": 121}, "debye_temperature_of_the_mean_frequency_K": 306, "widest_gap_cm-1": 8, "branch_groups": [{"branches": 28, "range_cm-1": [0, 166], "kinetic_energy_percent": {"Sn": 55, "Sc": 45}}, {"branches": 20, "range_cm-1": [174, 281], "kinetic_energy_percent": {"Sc": 87, "Sn": 13}}], "zero_point_energy_meV_per_atom": 29.7, "vibrational_free_energy_meV_per_atom": {"50 K": 29, "100 K": 26, "200 K": 6, "298 K": -24, "600 K": -160, "1000 K": -400}, "vibrational_entropy_J_per_K_mol_atoms": {"50 K": 3.1, "100 K": 11.3, "200 K": 24.9, "298 K": 34.1, "600 K": 51.0, "1000 K": 63.6}, "isochoric_heat_capacity_J_per_K_mol_atoms": {"50 K": 7.2, "100 K": 16.3, "200 K": 22.1, "298 K": 23.6, "600 K": 24.6, "1000 K": 24.8}, "isochoric_specific_heat_at_298_K_J_per_g_K": 0.325, "mean_on_site_force_constant_N_per_m": {"Sc": 95, "Sn": 120}, "rms_displacement_along_one_axis_at_298_K_Å": {"Sc": 0.087, "Sn": 0.081}, "rms_displacement_along_one_axis_at_0_K_Å": {"Sc": 0.048, "Sn": 0.037}, "rms_displacement_by_axis_at_298_K_Å": {"Sc": {"c": 0.089, "perpendicular to c": 0.086}, "Sn": {"c": 0.093, "perpendicular to c": 0.074}}}, "ground_state": {"method": "r²SCAN", "program": "dft", "energy_above_hull_meV_per_atom": 0, "magnetic_order": "none"}, "notes_on_the_results": {"notes": ["The zone's boundary is listed only where a wave doubles the cell. The softest mode there has 74% of its kinetic energy on Sn and 26% on Sc, and moves the atoms mostly along c. Sn moves furthest."]}, "run_times": {"this_property": ["r²SCAN single point (16 atoms, 6×6×6 k-mesh): 37 s on 4 vCPUs (AMD EPYC).", "r²SCAN single point, 24 runs: from 26 s (16 atoms, 6×6×6 k-mesh) to 2.5 min (32 atoms, 108 k-points) on 16 vCPUs (AMD EPYC), summing to 37 min.", "phonopy, phonon spectrum and thermal properties from given force constants (16 atoms): 2 s on 4 vCPUs (AMD EPYC).", "phonopy, phonon density of states from given force constants (16 atoms): 2 s on 4 vCPUs (AMD EPYC).", "phonopy, phonon dispersion from given force constants (16 atoms): 2 s on 4 vCPUs (AMD EPYC).", "Together these used 9.9 vCPU-hours."]}}